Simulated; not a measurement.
{"formula": "SrTi3Bi4", "space_group": "Fmmm", "property": "relaxed structure and formation energy", "method": {"name": "r²SCAN+rVV10", "program": "dft"}, "notes": ["A learned potential took the relaxation's first steps, and DFT finished it. No distortion of lower symmetry was looked for, except any that an order of spins or orbitals brings, so the crystal may be unstable against one.", "The values with spin–orbit coupling rest on a further run, with no atom moved. All the others leave it out. In our tests on four compounds of Pb, formation energies lay 0.12 eV per atom below measured enthalpies on average without the coupling, and 0.03 below with it.", "The hull is built from a list of measured and predicted phases of these elements, in the same method. Most of those were relaxed by a learned potential and then loosely by DFT, which in a few left the potential's cell as it was.", "In our tests the cohesive energies of 22 transition metals missed by 0.4 eV per atom on average, and a compound carries its elements' errors in proportion.", "Without spin–orbit coupling, which lowers free atoms of Tl, Pb, Bi and Po, the cohesive energy is too high.", "The states at the Fermi level are averaged over about 0.1 eV.", "A label such as Ti1 counts that element's sites, in the structure's order.", "Our list of phases has no other structure of this formula, so none was compared."], "values": {"formation_energy_eV_per_atom": -0.519, "energy_above_hull_meV_per_atom": 0, "cohesive_energy_eV_per_atom": 3.88, "band_gap_eV": 0.0, "states_at_fermi_level_per_eV_per_atom": 0.33, "unenhanced_sommerfeld_coefficient_mJ_per_K2_per_mol_of_atoms": 0.79, "density_g_per_cm3": 8.88, "volume_Å3_per_atom": 24.94, "magnetic_order": "none", "formation_energy_with_spin_orbit_eV_per_atom": -0.484, "band_gap_with_spin_orbit_eV": 0.0, "states_at_fermi_level_with_spin_orbit_per_eV_per_atom": 0.38, "dimensions_of_bonding": 3, "is_polar": false, "nearest_neighbours_Å": {"Ti–Bi": 2.88, "Sr–Bi": 3.34}, "neighbours": {"Sr": "9 Bi at 3.34 to 3.61 Å, 6 Ti (4 at 4.04 and 2 at 4.07 Å) and 2 Sr at 4.07 Å", "Ti1": "6 Bi (2 at 2.88, 2 at 2.89 and 2 at 3.05 Å) and 4 Ti at 3.00 Å", "Ti2": "6 Bi (2 at 2.88, 2 at 2.90 and 2 at 3.06 Å) and 4 Ti (2 at 2.99 and 2 at 3.00 Å)", "Bi1": "6 Ti (2 at 2.88 and 4 at 2.90 Å) and 3 Bi (2 at 3.43 and 1 at 3.51 Å)", "Bi2": "6 Ti (2 at 3.05 and 4 at 3.06 Å), 1 Sr at 3.34 Å and 1 Bi at 3.40 Å", "Bi3": "3 Ti (2 at 2.88 and 1 at 2.89 Å), 3 Bi (1 at 3.38 and 2 at 3.50 Å) and 4 Sr (2 at 3.46, 1 at 3.53 and 1 at 3.61 Å)"}, "lowest_mixture_of_other_formulas": [{"formula": "Ti8Bi9", "space_group": "P4/nmm", "share_of_atoms": 0.565, "formation_energy_eV_per_atom": -0.258, "structure_is_from": "the Materials Project"}, {"formula": "Sr11Bi10", "space_group": "I4/mmm", "share_of_atoms": 0.239, "formation_energy_eV_per_atom": -1.06, "structure_is_from": "the Materials Project"}, {"formula": "Ti5Bi4", "space_group": "I4/m", "share_of_atoms": 0.197, "formation_energy_eV_per_atom": -0.269, "structure_is_from": "Alexandria"}], "energy_above_that_mixture_meV_per_atom": -67}, "structure": {"cell": {"a": 5.981, "b": 10.382, "c": 25.705}, "sites": [["Sr", "8i", 0, 0, 0.1962], ["Ti", "8i", 0, 0, 0.4113], ["Ti", "16j", 0.25, 0.25, 0.0907], ["Bi", "8h", 0, 0.3311, 0], ["Bi", "8i", 0, 0, 0.0662], ["Bi", "16m", 0, 0.1629, 0.3202]], "relaxed_in": "r²SCAN+rVV10", "before_relaxation": {"source": "a guess, made by putting other elements into another crystal's structure, and relaxing or resizing it with learned potentials", "space_group": "Fmmm", "cell": {"a": 6.034, "b": 10.486, "c": 25.905}, "sites": [["Sr", "8i", 0, 0, 0.1964], ["Ti", "8i", 0, 0, 0.4118], ["Ti", "16j", 0.25, 0.25, 0.0916], ["Bi", "8h", 0, 0.3299, 0], ["Bi", "8i", 0, 0, 0.0674], ["Bi", "16m", 0, 0.1603, 0.3201]]}}, "notes_on_the_results": {"notes": ["The formation energy is relative to fcc Sr (ferromagnetic in r²SCAN+rVV10, unlike the real metal; the moments lower that metal by about 8 meV per Sr atom), ω-Ti (lower in r²SCAN+rVV10 than its usual form) and rhombohedral Bi.", "The relaxed crystal is itself among the listed phases, one built by analogy with a form of CaTi₃Bi₄.", "No lower state came from starting with parallel spins."], "on_the_method": {"known_error": "On compounds with a large volume per atom in our tests, it missed measured formation enthalpies by 0.06 eV per atom and volumes by 1.7% on average. Its competing phases and elements may have used any of our builds. Put on one zero, their energies agreed within 0.13 meV per atom in nine of ten, but about one magnetic run in fifty ended in another state."}}, "run_times": {"relaxation_and_ground_state": ["The learned potential PET-MAD, first guess at the structure, which DFT may not use (16 atoms): 8 s on 4 vCPUs (AMD EPYC).", "r²SCAN+rVV10 single point, 2 runs (16 atoms): 24 s (96 k-points, light settings) and 35 s (36 k-points, spin-polarised) on 4 vCPUs (Intel Xeon).", "r²SCAN+rVV10 single point, 3 runs (16 atoms): from 21 s (96 k-points, spin-polarised, light settings) to 29 s (240 k-points) on 16 vCPUs (Intel Xeon), summing to 73 s.", "r²SCAN+rVV10 relaxation (16 atoms, 96 k-points, 5 steps): 22 s on 16 vCPUs (Intel Xeon).", "r²SCAN+rVV10 single point with band energies (16 atoms, 120 k-points, bands at 143 k-points): 44 s on 16 vCPUs (Intel Xeon).", "r²SCAN+rVV10 single point with density of states (16 atoms, 75 k-points, 600-point k-mesh for the density of states): 32 s on 16 vCPUs (Intel Xeon).", "r²SCAN+rVV10+SOC single point with density of states (16 atoms, 75 k-points, 600-point k-mesh for the density of states): 2.0 min on 16 vCPUs (Intel Xeon).", "Together these used 82 vCPU-minutes."]}}